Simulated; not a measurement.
{"formula": "BaCaTe2", "space_group": "C2/m", "property": "refractive index and optical absorption", "method": {"name": "r²SCAN+rVV10 by independent particles, moved to HSE06's gap, without excitons, local fields, phonons or spin–orbit coupling", "program": "dft", "known_error": "In our tests on 54 crystals with direct gaps over 1.2 eV, it missed the refractive index measured below the gap by 3% on average, while Abbe numbers were about a quarter too high, and absorption near the edge was often only half the measured."}, "notes": ["If p, d or f levels of Te form a band edge, spin–orbit coupling mixes them, which can brighten a weak or forbidden transition, though not one that parity forbids, and can shrink the spread between polarisations.", "The onsets share the error of HSE06's gap. In our tests on 150 semiconductors to which it gave 1 to 4 eV, HSE06 missed the measured gap by 0.3 eV on average, and was up to about 1 eV too narrow in ionic ones.", "Coordinates of k are in the reciprocal axes of the conventional cell.", "The remaining notes are on the crystal's structure and ground state.", "The gap in r²SCAN+rVV10 is typically 20 to 30% too narrow, by our tests.", "With spin–orbit coupling a gap in r²SCAN+rVV10 is usually too narrow, so it needn't be nearer the real one than the gap without."], "caution": "Some of these results are doubtful; see the notes after them.", "structure": {"cell": {"a": 15.675, "b": 4.723, "c": 8.223, "beta": 100.07}, "sites": [["Ba", "4i", 0.1308, 0, 0.3733], ["Ca", "4i", 0.3792, 0, 0.1235], ["Te", "2a", 0, 0, 0], ["Te", "2d", 0, 0.5, 0.5], ["Te", "4i", 0.2417, 0, 0.7777]], "relaxed_in": "r²SCAN+rVV10", "starting_structure": "a calculated one from the Alexandria database"}, "values": {"refractive_index_at_long_wavelengths": 2.39, "electronic_permittivity": 5.73, "refractive_index_at_589_nm": 2.6, "refractive_index_at_589_nm_by_polarisation": {"at 29° from a": 2.59, "along b": 2.59, "at 19° from c": 2.61}, "birefringence_at_long_wavelengths": 0.012, "birefringence_at_589_nm": 0.025, "abbe_number": null, "onset_of_direct_absorption_at_1_per_μm_eV": 2.76, "onset_above_band_gap_eV": 0.57, "onset_of_direct_absorption_at_10_per_μm_eV": 3.05, "direct_absorption_at_589_nm_per_μm": 0, "efficiency_of_an_ideal_solar_cell_0.5_μm_thick_by_direct_absorption_percent": 6.1}, "ground_state": {"method": "r²SCAN+rVV10", "program": "dft", "energy_above_hull_meV_per_atom": 45, "magnetic_order": "none"}, "notes_on_the_results": {"notes": ["Every transition is moved up by 0.41 eV, which makes the least direct gap 2.63 eV, as in HSE06. The band gap in HSE06 is 2.19 eV, and without phonons nothing is absorbed between the two.", "The transition across r²SCAN+rVV10's least direct gap, at a point near k = (0.75, 0, −0.13), is weak: its Kane energy 2|p|²/m is 0.03 eV, as a mean over polarisations. The first transition at that point whose mean Kane energy is 1 eV or more lies 0.37 eV higher.", "Some polarisation reaches 1 per μm at 2.74 eV, and at 2.87 eV all of them do, a spread of 0.12 eV. The first polarisation lies at 3° from c and the last perpendicular to the bc plane, 86° apart.", "Up to 10 eV, the mean ε₂, smoothed by 0.1 eV, has a peak of 8.9 at 5.7 eV.", "The mean index rises by 0.2174 from 656 to 486 nm, for an Abbe number of 7.4, which doesn't count, since the crystal absorbs at or near those wavelengths.", "Sunlight (AM1.5G) offers 10.9 mA/cm² above the band gap of 2.19 eV, of which a film 500 nm thick on a mirror, with no reflection at its front, absorbs 3.5 by direct transitions. With only the radiative loss of a perfect absorber with that gap, a film's efficiency would be 6.1%. With so indirect a gap a real film also absorbs with a phonon's help, as silicon does, and could be far more efficient.", "Spin–orbit coupling, which is left out, narrows the least direct gap by 0.19 eV, and may move the onsets by as much.", "The remaining notes are on the crystal's structure and ground state.", "Another structure of this formula, one from Alexandria in space group R-3m, lies 20 meV per atom below the crystal."]}, "run_times": {"this_property": ["HSE06 single point with band energies (8 atoms, 36 k-points, bands at 7 k-points): 13 s on 16 vCPUs (Intel Xeon).", "r²SCAN+rVV10 single point with independent-particle optics (8 atoms, 72 k-points, 36-point k-mesh for the optics, 123 bands, k·p interpolation between the k-points): 83 s on 4 vCPUs (Intel Xeon).", "r²SCAN+rVV10 single point with independent-particle optics (8 atoms, 72 k-points, 1 k-point for the optics, 38 empty bands): 42 s on 4 vCPUs (Intel Xeon).", "Together these used 12 vCPU-minutes."]}}